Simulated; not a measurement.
{"formula": "VO(AsO4)", "space_group": "P2_1/c", "property": "Bader charges", "method": {"name": "r²SCAN, with Bader's analysis of the density", "program": "our DFT code", "known_error": "In our tests on over 100 crystals, our DFT code's and VASP's mean charges of an element differed by 0.01 e in the median, and by about 0.3 e at most, in perchlorates, where our DFT code's match a calculation with all the electrons."}, "notes": ["Sites are numbered by element in the order of the structure's list, and are given only where an element's atoms differ by 0.05 e or more.", "A Bader charge is not an oxidation state: in a salt it's usually smaller, and in an alloy it also counts how the atoms share the space.", "Our own script averages the atoms' charges, and gives any maximum of the density on a bond between two like atoms of a non-metal or metalloid to those atoms.", "The remaining notes are on the crystal's structure and ground state.", "The crystal lies 7 meV per atom above another structure of this formula, one built by analogy with a form of VPO₅, in space group Cc.", "A real form can lie above another if it is made at high pressure or temperature. DFT can also misrank two forms, as r²SCAN puts rutile above anatase, and hcp Co above bcc.", "In our tests on thirteen oxides of pentavalent V, the gap in r²SCAN was from 13% narrower than the measured one to 30% wider, and more often wider."], "values": {"mean_charges_e": {"V": 2.33, "As": 2.88, "O": -1.04}, "charges_of_unlike_sites_e": {"O1": -0.65, "O2": -1.18, "O3": -1.13, "O4": -1.13, "O5": -1.13}, "mean_basin_volumes_Å3": {"V": 6.7, "As": 7.6, "O": 14.2}}, "structure": {"cell": {"a": 6.329, "b": 8.477, "c": 8.95, "beta": 134.82}, "sites": [["V", "4e", 0.1228, 0.1769, 0.157], ["As", "4e", 0.3781, 0.7478, 0.8434], ["O", "4e", 0.1099, 0.14, 0.6408], ["O", "4e", 0.128, 0.6211, 0.64], ["O", "4e", 0.2163, 0.6344, 0.3905], ["O", "4e", 0.3514, 0.1388, 0.4414], ["O", "4e", 0.4638, 0.1358, 0.2084]], "relaxed_in": "r²SCAN", "starting_structure": "a measured one from the Crystallography Open Database"}, "ground_state": {"method": "r²SCAN", "program": "our DFT code", "energy_above_hull_meV_per_atom": 7, "magnetic_order": "none"}, "run_times": {"this_property": ["Our DFT code, r²SCAN single point with Bader charges (28 atoms, 108 k-points): 18 s on 16 vCPUs (AMD EPYC)."]}}